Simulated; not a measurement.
{"formula": "CaNb2O6", "space_group": "Pbcn", "property": "lattice thermal conductivity", "of": {"temperature_K": 600}, "method": {"name": "the phonons' Boltzmann equation with three-phonon, four-phonon and isotope scattering, and wave-like tunnelling between branches, on forces from r²SCAN", "program": "The DFT code, phono3py 4.13 and FourPhonon 1.3, with our own scripts for the force constants", "known_error": "In our test of r²SCAN near 300 K on 7 crystals with such strongly damped phonons, it was typically a factor of 1.4 from the measured value, and mostly too low."}, "notes": ["The conductivity is a mean over directions, for the perfect lattice as it is at 0 K, whether or not that survives to this temperature.", "The force constants were fitted to the forces in 40 randomly displaced supercells, with Born charges found by perturbation theory with r²SCAN.", "The strongest bonds set the cubic forces' share, which says little of a loosely held atom.", "The carriers' medians are weighted by the heat that each mode carries, and that of the free path needn't be the product of the other two. These medians follow whichever modes still carry the heat, so more scattering can raise them.", "Branches are counted from the lowest at each wavevector.", "The phonons' mesh has 147 wavevectors, and a listed mode's share of the heat is that of all its equivalent wavevectors together. The modes nearest Γ also stand for the longer waves that the mesh misses, so their shares, and those of the lowest frequencies, depend on the mesh.", "Tunnelling between branches is in the conductivity, and is left out of the shares of the heat and of the medians. Tunnelling isn't calculated again for any figure in grains, with one isotope or without four-phonon scattering.", "The grains' walls are taken to scatter every phonon.", "Wavevectors q are in the reciprocal axes of the conventional cell.", "The remaining notes are on the crystal's structure and ground state.", "In a wide-gap oxide of Ti, V, Nb, Ta, Mo or W, the gap in r²SCAN is typically 0 to 15% below the measured edge of absorption, by our tests."], "caution": "Some of these results are doubtful; see the notes after them.", "values": {"conductivity_W_per_m_K": 2.4, "conductivity_by_axis_W_per_m_K": {"a": 2.0, "b": 1.8, "c": 3.3}, "isotopically_pure_conductivity_W_per_m_K": 2.4, "conductivity_in_100_nm_grains_W_per_m_K": 2.1, "lattice_thermal_diffusivity_mm2_per_s": 0.78, "isochoric_heat_capacity_MJ_per_m3_K": 3.03, "heat_carriers": {"median_free_path_nm": 8.1, "median_speed_km_per_s": 2.9, "median_lifetime_ps": 2.8, "percent_of_heat_capacity_that_carries_half_the_heat": 0.96}, "frequency_below_which_heat_is_carried_cm-1": {"50%": 70, "90%": 304}, "percent_of_heat_by_frequency_cm-1": {"0 to 100": 69, "100 to 200": 15, "200 to 300": 6, "300 to 400": 3, "400 to 500": 2, "500 to 600": 1, "over 600": 5}, "percent_of_heat_by_branch": {"1": 22, "2": 20, "3": 13, "4": 9, "5": 6, "6": 2, "7 to 108": 29}, "modes_that_carry_the_most_heat": [{"branch": 3, "at": "q = (0, 0, 1/7)", "equivalent_wavevectors": 2, "frequency_cm-1": 63, "speed_km_per_s": 6.2, "lifetime_ps": 7.6, "percent_of_heat": 4.9}, {"branch": 1, "at": "q = (1/3, 0, 1/7)", "equivalent_wavevectors": 4, "frequency_cm-1": 39, "speed_km_per_s": 3.2, "lifetime_ps": 14, "percent_of_heat": 3.7}, {"branch": 1, "at": "q = (1/3, 1/7, 0)", "equivalent_wavevectors": 4, "frequency_cm-1": 34, "speed_km_per_s": 3.0, "lifetime_ps": 12, "percent_of_heat": 2.7}, {"branch": 1, "at": "q = (0, 0, 1/7)", "equivalent_wavevectors": 2, "frequency_cm-1": 32, "speed_km_per_s": 3.5, "lifetime_ps": 13, "percent_of_heat": 2.7}, {"branch": 1, "at": "q = (0, 1/7, 1/7)", "equivalent_wavevectors": 4, "frequency_cm-1": 41, "speed_km_per_s": 3.4, "lifetime_ps": 8.1, "percent_of_heat": 2.5}, {"branch": 2, "at": "q = (0, 1/7, 0)", "equivalent_wavevectors": 2, "frequency_cm-1": 29, "speed_km_per_s": 3.4, "lifetime_ps": 14, "percent_of_heat": 2.4}, {"branch": 2, "at": "q = (1/3, 1/7, 1/7)", "equivalent_wavevectors": 8, "frequency_cm-1": 48, "speed_km_per_s": 3.2, "lifetime_ps": 5.0, "percent_of_heat": 2.4}, {"branch": 2, "at": "q = (1/3, 0, 0)", "equivalent_wavevectors": 2, "frequency_cm-1": 29, "speed_km_per_s": 3.7, "lifetime_ps": 12, "percent_of_heat": 2.2}], "heat_capacity_weighted_anharmonic_linewidth_percent_of_frequency": 4.4, "cubic_forces_at_classical_thermal_displacements_percent_of_harmonic": 21, "four_phonon_percent_of_heat_carrying_phonons_scattering": 13, "tunnelling_percent_of_conductivity": 34}, "structure": {"cell": {"a": 15.001, "b": 5.783, "c": 5.218}, "sites": [["Ca", "4c", 0, 0.2224, 0.25], ["Nb", "8d", 0.1651, 0.3137, 0.7008], ["O", "8d", 0.0883, 0.0985, 0.5953], ["O", "8d", 0.0997, 0.4305, 0.9913], ["O", "8d", 0.243, 0.3599, 0.3766]], "relaxed_in": "r²SCAN", "starting_structure": "a measured one from the Crystallography Open Database"}, "ground_state": {"method": "r²SCAN", "program": "dft", "energy_above_hull_meV_per_atom": 0, "magnetic_order": "none"}, "notes_on_the_results": {"notes": ["The conductivity would be 10% higher without four-phonon scattering, and unchanged in the relaxation-time approximation.", "Our own correction for the longest sound waves, which phono3py's mesh samples poorly, gives 11% of the conductivity.", "At 600 K its phonons are strongly damped. Heat then also shifts their frequencies, which is left out, and can change the value by a third or more.", "A separate calculation of its harmonic spectrum, by frozen waves, found no imaginary mode at its own wavevectors."]}, "run_times": {"this_property": ["Drawing of randomly displaced supercells: 3 s on 4 vCPUs (AMD EPYC).", "r²SCAN single point, 44 runs: from 8 s (108 atoms, 2 k-points) to 57 s (180 atoms, 6 k-points) on 16 vCPUs (AMD EPYC), summing to 16 min.", "r²SCAN DFPT permittivity and Born charges with their ground state (36 atoms, 24 k-points, further k-points of its own for the field's response): 29 s on 16 vCPUs (AMD EPYC).", "phono3py and FourPhonon, phonon Boltzmann transport with three-phonon scattering and randomly sampled four-phonon processes, after a fit of force constants to given forces (36 atoms, 147 three-phonon q-points): 9.4 min on 16 vCPUs (AMD EPYC).", "Together these used 6.9 vCPU-hours."]}}